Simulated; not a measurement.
{"formula": "C12H8Ag2FeN8", "space_group": "C2/c", "property": "band gap under pressure", "method": {"name": "r²SCAN+rVV10, from cells of slightly less and more volume with the shape and atoms relaxed, at 0 K", "program": "dft", "known_error": "In our tests of r²SCAN on nine mostly stiff crystals without moments, the gap's dE/d ln V was on average 1.0 eV from the measured one and its dE/dP 7 meV per GPa, though a soft crystal's error per GPa can be many times that."}, "notes": ["The remaining notes are on the crystal's structure and ground state.", "The gap in r²SCAN+rVV10 is typically 20 to 30% too narrow, by our tests."], "caution": "Some of these results are doubtful; see the notes after them.", "structure": {"cell": {"a": 6.813, "b": 15.628, "c": 13.19, "beta": 97.88}, "sites": [["Ag", "4e", 0, 0.3302, 0.25], ["Ag", "4e", 0, 0.5131, 0.25], ["Fe", "4a", 0, 0, 0], ["C", "8f", 0.0467, 0.314, 0.9236], ["C", "8f", 0.0851, 0.1582, 0.1156], ["C", "8f", 0.1398, 0.257, 0.8659], ["C", "8f", 0.1507, 0.3865, 0.9596], ["C", "8f", 0.2139, 0.3795, 0.3681], ["C", "8f", 0.2348, 0.4831, 0.6676], ["N", "8f", 0.156, 0.0075, 0.392], ["N", "8f", 0.162, 0.0997, 0.0575], ["N", "8f", 0.1772, 0.0775, 0.5781], ["N", "8f", 0.1766, 0.2275, 0.1553], ["H", "8f", 0.0645, 0.1471, 0.3691], ["H", "8f", 0.102, 0.3032, 0.559], ["H", "8f", 0.0699, 0.1979, 0.8365], ["H", "8f", 0.0861, 0.4336, 1.0051]], "relaxed_in": "r²SCAN+rVV10", "starting_structure": "a measured one from the Crystallography Open Database"}, "values": {"gap_slope_with_pressure_meV_per_GPa": 8.2, "gap_slope_with_log_volume_eV": -0.23, "least_direct_gap_slope_with_log_volume_eV": 0.27, "hydrostatic_bulk_modulus_GPa": 28.3}, "ground_state": {"method": "r²SCAN+rVV10", "program": "dft", "energy_above_hull_meV_per_atom": 286, "band_gap_eV": 1.79, "magnetic_order": "none"}, "notes_on_the_results": {"notes": ["With 2% less and more volume (steps of 0.02 in ln V), and the shape and atoms relaxed, the pressure changes by +0.60 and −0.53 GPa, which is a bulk modulus of 28.3 GPa. Each 1% of volume changes a by 0.47%, b by 0.46% and c by 0.04%, and the angles too.", "The r²SCAN+rVV10 gap changes by +6 meV when squeezed and by −3 meV when stretched, so dE/d ln V is −0.23 eV and dE/dP is 8.2 meV per GPa. The two sides differ, so that slope is rough.", "The least direct gap changes by −4 meV when squeezed and by +7 meV when stretched, so its dE/d ln V is 0.27 eV and its dE/dP is −9.6 meV per GPa.", "A slope of under 1 eV in the volume is within the method's error, so even its sign is unsure.", "The remaining notes are on the crystal's structure and ground state.", "Its volume ends 12% smaller and its cell's c ends 7% shorter than in the measured structure from which it began, which is beyond the usual error.", "An atom of Fe has a shortest bond of 1.89 Å, against 2.12 in the starting structure. So it may have ended in a lower spin state than the real crystal's, and then the structure, moments and gap aren't the real one's."]}, "run_times": {"this_property": ["r²SCAN+rVV10 relaxation in a fixed cell, 7 runs (62 atoms, 75 k-points): from 45 s (4 steps) to 95 s (6 steps) on 16 vCPUs (AMD EPYC), summing to 8.1 min.", "r²SCAN+rVV10 single point with band energies, 3 runs (62 atoms, 16 k-points, bands at 27 k-points): 18 to 23 s each on 16 vCPUs (AMD EPYC), summing to 62 s.", "Together these used 2.4 vCPU-hours."]}}